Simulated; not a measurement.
{"step": "AlClF2* → AlF2* + Cl*", "face": "γ-TiAl(110)", "about": "Part of a network of reactions for the thermal atomic layer deposition of TiAl on itself. The slab was cut from the crystal at rev-vdW-DF2's lattice (a = 2.808, c = 4.064 Å), and is 8.4 Å thick, with its lowest 57% of atoms held and Al outermost. Its indices are those of the usual four-atom cell, whose a is √2 times that one. In rev-vdW-DF2 it had the lowest surface energy, by only 1 to 3%, of 8 endings of 5 low-index faces that aren't polar, each in its smallest cell, at chemical potentials midway between those of the film's equilibria with its two neighbouring solids. In rev-vdW-DF2's tests of this slab with Cl, CO and an adatom, a finer k-mesh than the energies' moved an energy of adsorption by up to 0.02 eV (1.3%), a wider cell (where the site was the same) by 0.02 eV (1.4%), and more held layers by 0.09 eV (6.0%), where the percentages are of those energies' mean size. The film is taken to be this form of the crystal, though it may grow in another, or be amorphous. The clean slab has no moment in rev-vdW-DF2, but r²SCAN+rVV10 has a magnetic state that is 5 meV an atom lower, which isn't used.", "method": "Plane-wave PAW DFT in our DFT code. rev-vdW-DF2 made the structures and vibrations, from starts that learned potentials proposed, and r²SCAN+rVV10, optB88-vdW and RPBE are single points on those structures. optB88-vdW is close kin to rev-vdW-DF2, so their agreement shows little, and RPBE has no dispersion, so it binds large fragments too weakly. A star marks what is adsorbed. Each fragment is alone in its cell on a clean face, where a film that grows is crowded and rough. Energies are electronic, with no zero-point energy unless they say so. The slab is Al48Ti36, with its lowest 48 atoms held, in a cell of 1.37 nm² by 25 Å, with a dipole correction. Its k-mesh is 2×2 shifted for structures and 3×3 for energies, which are extrapolated from a Gaussian smearing of 0.2 eV. Each energy had a search for lower electronic states. rev-vdW-DF2's also tested for a magnet, and the other methods have spin only where it found one. Wavenumbers are with the slab held still, so by the reduced mass the stretch of a bond to one of its atoms is too low, by up to about half where that atom is much the lighter. Reactants and products are each at their lowest found, and apart, from runs that aren't among those timed here. Free molecules and solids were relaxed in rev-vdW-DF2 too, in cells and meshes of their own, and each method has one cutoff for them and the slab. Atoms count as bonded within 1.22 times the sum of their covalent radii plus 0.1 Å, and hollows of different stacking aren't told apart.", "search": "The learned potential PET-MAD began 18 scans and 40 guesses with the bonds half made, and refined the lowest, which it also tried at 24 other places. Another learned potential climbed from 32 copies of the lowest tops. DFT tried 4 of the lowest paths, and a lower one may exist. Moves between sites and conformers are taken to be faster than the step. One calculator jumped between all these structures, which is the likely cause of any warning on its trajectory's energy.", "known_errors": ["Against 15 barriers of small molecules on Ru, Rh, Ir and NiAl, derived from measurements (three are those of functionals that match molecular beams, one of them RPBE), the mean absolute error was 0.41 eV (46% of the mean size) in rev-vdW-DF2, 0.50 (55%) in r²SCAN+rVV10, 0.35 (39%) in optB88-vdW and 0.16 (18%) in RPBE. On average rev-vdW-DF2 put the 7 from the gas 0.56 eV (77%) too low, the 5 splittings on the surface 0.29 eV (31%) too low and the 3 recombinations 0.28 eV (22%) too high. In rev-vdW-DF2, 29 differences between them of over 0.2 eV (0.87 on average) were 58% off, and 86% had the right sign. So rev-vdW-DF2 missed our pass mark (0.2 eV and 25%, with differences under 50% off and 85% right in sign). RPBE met it. Trends between faces are barely tested. No measured case had a halogen, a precursor or a large ligand, or was on Mo or a silicide.", "In all 26 whole reactions that were checked against tabulated enthalpies (of metal halides, carbonyls and RuO₄), all four methods put the way from the gaseous precursor to the film too far uphill, by a mean 1.6 to 1.9 eV a molecule (47% to 57% of the mean size). Their spread doesn't show this error, and how it's shared among the steps is unknown.", "A random 162 steps were searched again on PET-MAD alone, about three times as hard and from another seed. In rev-vdW-DF2 its top was over 0.1 eV lower (about 14% of a typical barrier) in 24, and that much higher in 11. Only 10 of the lower ones were converged saddles that lead to the products, and those were at most 0.5 eV lower.", "As a test of the program alone, VASP made r²SCAN+rVV10 single points on the same structures for 1099 steps of smaller fragments without spin. Its barriers differed from our DFT code's by a mean 0.004 eV (0.6% of their mean size), and by at most 0.03."], "outcome": "The top is a saddle that was converged on DFT's forces, with a negative curvature along its mode. DFT relaxations from its two sides gave the structures before and after it. Those could stop at 0.05 eV/Å, so either may be a shelf and no true minimum.", "top_above_the_reactants_eV": {"rev-vdW-DF2": 0.47, "r²SCAN+rVV10": 0.58, "optB88-vdW": 0.5, "RPBE": 0.48, "range": "0.11 eV, 22% of their mean size (0.11 eV without RPBE)"}, "top_above_the_free_molecule_eV": {"rev-vdW-DF2": -1.73, "r²SCAN+rVV10": -1.9, "optB88-vdW": -1.74, "RPBE": -1.11, "range": "0.79 eV, 49% of their mean size (0.17 eV without RPBE)", "signs": "agree"}, "reaction_energy_eV": {"rev-vdW-DF2": 0.43, "r²SCAN+rVV10": 0.53, "optB88-vdW": 0.46, "RPBE": 0.4, "range": "0.13 eV, 29% of their mean size (0.10 eV without RPBE)", "signs": "agree"}, "rates": {"about": "By transition-state theory, at kT/h over the highest in free energy of the top and the two sides, with no tunnelling, diffusion or count of equivalent paths. Where two fragments meet, a constant is per site, and is to be multiplied by both coverages. The adsorbate's atoms vibrate harmonically on a rigid slab, with imaginary modes and those under 50 cm⁻¹ raised to that, which understates the entropy of what is loosely bound.", "°C": [200, 300, 400], "forward": {"rev-vdW-DF2_zero_point_change_to_the_top_eV": -0.02, "rev-vdW-DF2_prefactor_over_the_top_at_300_°C_per_s": "6.5e+12", "log10_rate_constant_per_s": {"rev-vdW-DF2": [7.9, 8.8, 9.4], "r²SCAN+rVV10": [6.8, 7.9, 8.6], "optB88-vdW": [7.6, 8.6, 9.2], "RPBE": [7.9, 8.8, 9.4], "range": [1.1, 0.9, 0.8], "range_without_RPBE": [1.1, 0.9, 0.8]}}, "backward": {"rev-vdW-DF2_zero_point_change_to_the_top_eV": 0.0, "rev-vdW-DF2_prefactor_over_the_top_at_300_°C_per_s": "1.9e+12", "log10_rate_constant_per_s": {"rev-vdW-DF2": [11.8, 11.9, 11.9], "r²SCAN+rVV10": [11.8, 11.9, 12.0], "optB88-vdW": [11.9, 11.9, 12.0], "RPBE": [11.5, 11.6, 11.7], "range": [0.4, 0.3, 0.3], "range_without_RPBE": [0.1, 0.0, 0.1]}}, "from_the_gas": {"about": "Of an ideal gas that is trapped at every collision, and then either leaves or takes this step, on 15 sites a nm².", "collisions_per_site_and_s_at_10_Pa": [8100.0, 7300.0, 6800.0], "log10_chance_per_collision": {"rev-vdW-DF2": [0.0, 0.0, 0.0], "r²SCAN+rVV10": [0.0, 0.0, 0.0], "optB88-vdW": [0.0, 0.0, 0.0], "RPBE": [0.0, 0.0, 0.0], "range": [0.0, 0.0, 0.0], "range_without_RPBE": [0.0, 0.0, 0.0]}}}, "in_rev-vdW-DF2": {"apart": {"AlClF2*": "Al to 4 Al and 1 Ti; F to 1 Al (×2)", "AlF2*": "Al to 4 Al and 1 Ti; F to 1 Al", "Cl*": "Cl to 2 Al"}, "along_the_path": {"before": {"eV_against_the_top_on_the_structures_mesh": -0.32, "parting_Al1–Cl2_Å": 2.32, "bonded": "Al to 4 Al and 1 Ti; Cl to 1 Al; F to 1 Al"}, "top": {"eV_against_the_top_on_the_structures_mesh": 0.0, "parting_Al1–Cl2_Å": 3.05, "bonded": "Al to 4 Al and 1 Ti; Cl to 2 Al; F to 1 Al"}, "after": {"eV_against_the_top_on_the_structures_mesh": -0.05, "parting_Al1–Cl2_Å": 3.5, "bonded": "Al to 4 Al and 1 Ti; Cl to 2 Al; F to 1 Al"}}, "at_the_top": {"bonds_to_the_slab_Å": {"Al1–Ti(s)": [2.64], "Al1–Al(s)": [2.73, 2.84, 2.93, 3.04], "Cl2–Al(s)": [2.31, 2.79], "F4–Al(s)": [1.9]}, "own_bonds_Å": {"Al1–F3": 1.67, "Al1–F4": 1.84}, "bader_charge_e": -1.46, "bader_charges_e": {"Al1": 1.22, "Cl2": -0.83, "F3": -0.88, "F4": -0.97}, "work_function_eV": {"clean": 4.29, "with_it": 4.93}, "d_band_centre_of_the_bonded_atoms_when_clean_eV": 1.13, "largest_move_of_a_slab_atom_Å": 0.19, "wavenumbers_cm-1": "80i 60 86 93 122 155 187 215 240 334 484 784", "structure_Å": "Al1 0.00 0.00 1.38; Cl2 -1.96 -2.21 2.13; F3 -0.47 0.76 2.79; F4 1.41 -1.06 1.89; Ti(s) -0.09 0.19 -1.25; Al(s) 2.08 -1.26 0.13; Al(s) -2.23 -1.19 0.08; Al(s) 2.00 1.60 -0.04; Al(s) -2.19 1.60 -0.01; Al(s) -2.12 -4.03 0.02"}}, "notes": ["No barrier was sought between the gas and its adsorbed state."], "run_times": ["a search for a fragment's poses with the learned potential PET-MAD (88 atoms): 926 s on 16 vCPUs (Intel Xeon).", "a search for a step's saddles with the learned potential PET-MAD (88 atoms): 412 s on 16 vCPUs (AMD EPYC).", "rev-vdW-DF2 search for a saddle and its ends in our DFT code, with the learned potential PET-MAD choosing the steps, 2 runs (88 atoms): 359 to 1,727 s each on 16 vCPUs (Intel Xeon).", "rev-vdW-DF2 relaxation of a slab in our DFT code (84 atoms): 24 s on 16 vCPUs (AMD EPYC).", "rev-vdW-DF2 single point on a slab in our DFT code, with a search for lower electronic states, 3 runs (84 to 88 atoms): 22 to 272 s each on 16 vCPUs (AMD EPYC).", "r²SCAN+rVV10 single point on a slab in our DFT code, with a search for lower electronic states, 2 runs (84 to 88 atoms): 85 to 123 s each on 16 vCPUs (AMD EPYC).", "optB88-vdW single point on a slab in our DFT code, with a search for lower electronic states, 2 runs (84 to 88 atoms): 35 to 47 s each on 16 vCPUs (AMD EPYC).", "RPBE single point on a slab in our DFT code, with a search for lower electronic states, 2 runs (84 to 88 atoms): 26 to 39 s each on 16 vCPUs (AMD EPYC).", "searches for saddles and their ends with a learned potential, and not DFT (88 atoms): 22 s on one shared H100.", "rev-vdW-DF2 force constants of an adsorbate by finite differences in our DFT code (88 atoms): 373 s on 16 vCPUs (AMD EPYC)."]}